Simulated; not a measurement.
{"formula": "Cd(H2PO3)2·H2O", "space_group": "P-1", "property": "Seebeck coefficient against doping and temperature", "of": {"carriers": "holes"}, "method": {"name": "Boltzmann equation at a constant relaxation time, on r²SCAN's bands with spin–orbit coupling and without rVV10", "program": "The DFT code and BoltzTraP2 26.3.1", "known_error": "In our only tests with gaps over 1 eV in r²SCAN, on three oxides and TiCoSb, whose gaps reach 2.2 eV, it fell short of all 14 measured coefficients, typically by a third."}, "notes": ["BoltzTraP2 interpolated the bands from 249 k-points that symmetry leaves distinct, and misses further points near the edges by about 1 meV.", "Each mass is that of one parabolic band with as many holes and the same conductivity or Seebeck coefficient.", "The values without an axis are for grains of all orientations side by side. In so low a symmetry the axes are the conductivity's principal ones, which are found anew at each doping and temperature.", "While one sign of carrier conducts, the coefficient depends on how the relaxation time changes with energy, and not on its length. The second set of values has scattering in proportion to the density of states, which in doped crystals missed measurements by more, nearly always falling short, and sometimes had the wrong sign.", "Doping only moves the Fermi level in the static crystal's bands, which is crude at 10²¹ per cm³. Phonon drag and polarons are left out, and whether the crystal can be so doped or so heated isn't calculated.", "The remaining notes are on the crystal's structure and ground state.", "The gap in r²SCAN+rVV10 is typically 20 to 30% too narrow, by our tests."], "caution": "Some of these results are doubtful; see the notes after them.", "values": {"net_doping_per_cm3": [1e+18, 1e+19, 1e+20, 1e+21], "seebeck_coefficient_microvolt_per_K": {"300 K": [703, 505, 308, 122], "600 K": [785, 586, 389, 196], "900 K": [832, 634, 436, 241]}, "seebeck_coefficient_with_scattering_by_density_of_states_microvolt_per_K": {"300 K": [649, 451, 255, 72], "600 K": [736, 537, 340, 148], "900 K": [791, 592, 394, 201]}, "seebeck_coefficient_by_axis_microvolt_per_K": {"best conducting": {"300 K": [697, 498, 301, 115], "600 K": [778, 579, 382, 190], "900 K": [824, 626, 428, 233]}, "second": {"300 K": [700, 502, 305, 113], "600 K": [767, 569, 370, 175], "900 K": [815, 616, 418, 224]}, "third": {"300 K": [737, 539, 344, 173], "600 K": [840, 642, 444, 250], "900 K": [875, 677, 478, 278]}}, "conductivity_over_relaxation_time_1e18_per_ohm_m_s": {"300 K": [0.0066, 0.066, 0.64, 5.2], "600 K": [0.004, 0.04, 0.39, 3.5], "900 K": [0.0029, 0.029, 0.28, 2.6]}, "conductivity_over_relaxation_time_by_axis_1e18_per_ohm_m_s": {"best conducting": {"300 K": [0.0093, 0.093, 0.91, 7.2], "600 K": [0.0053, 0.053, 0.52, 4.6], "900 K": [0.0037, 0.037, 0.36, 3.4]}, "second": {"300 K": [0.0081, 0.08, 0.79, 6.3], "600 K": [0.0045, 0.045, 0.44, 3.7], "900 K": [0.003, 0.029, 0.29, 2.6]}, "third": {"300 K": [0.0024, 0.024, 0.23, 2.2], "600 K": [0.0021, 0.021, 0.21, 2.1], "900 K": [0.0019, 0.019, 0.19, 1.9]}}, "fermi_level_below_the_valence_band_top_eV": {"300 K": [-0.16, -0.1, -0.03, 0.04], "600 K": [-0.37, -0.25, -0.13, 0.0], "900 K": [-0.61, -0.43, -0.25, -0.07]}, "conductivity_mass_in_electron_masses": {"300 K": [4.3, 4.3, 4.4, 5.4], "600 K": [7.1, 7.1, 7.2, 8.1], "900 K": [9.9, 9.9, 10, 11]}, "seebeck_mass_in_electron_masses": {"300 K": [5.1, 5.1, 5.0, 4.6], "600 K": [4.8, 4.8, 4.8, 4.6], "900 K": [4.6, 4.6, 4.6, 4.5]}, "highest_power_factor_over_relaxation_time_1e10_W_per_m_K2_s": {"300 K": 9.0, "600 K": 13, "900 K": 15}, "doping_at_that_power_factor_per_cm3": {"300 K": 5e+20, "600 K": 1e+21, "900 K": 1e+21}, "seebeck_coefficient_at_that_power_factor_microvolt_per_K": {"300 K": 178, "600 K": 196, "900 K": 241}, "gap_of_these_bands_eV": 5.82}, "structure": {"cell": {"a": 6.739, "b": 7.369, "c": 7.902, "alpha": 113.59, "beta": 111, "gamma": 94.9}, "sites": [["Cd", "2i", 0.0706, 0.2651, 0.3712], ["H", "2i", 0.1368, 0.8435, 0.0646], ["H", "2i", 0.1357, 0.4377, 0.9404], ["H", "2i", 0.31, 0.7698, 0.9758], ["H", "2i", 0.3714, 0.9501, 0.5994], ["H", "2i", 0.3944, 0.2551, 0.1264], ["H", "2i", 0.4841, 0.3104, 0.6987], ["P", "2i", 0.188, 0.2582, 0.8401], ["P", "2i", 0.3888, 0.7477, 0.5311], ["O", "2i", -0.0018, 0.0799, 0.7678], ["O", "2i", 0.1577, 0.7758, 0.9397], ["O", "2i", 0.1908, 0.6217, 0.5213], ["O", "2i", 0.2508, 0.2716, 0.6788], ["O", "2i", 0.3686, 0.6744, 0.3094], ["O", "2i", 0.3888, 0.2529, 0.3262], ["O", "2i", 0.4083, 0.2571, 0.0043]], "relaxed_in": "r²SCAN+rVV10", "starting_structure": "a measured one from the Crystallography Open Database"}, "ground_state": {"method": "r²SCAN+rVV10", "program": "dft", "energy_above_hull_meV_per_atom": 9, "magnetic_order": "none"}, "notes_on_the_results": {"notes": ["The bands have a gap of 5.82 eV, against a gap of 5.82 eV without spin–orbit coupling.", "Within 0.3 eV of their top, the valence bands have maxima at a point near k = (0.3, −0.22, 0.12) (2 valleys), at the zone-boundary point k = (0, 0.5, −0.5) (one valley, 0.11 eV lower), at Γ (one valley, 0.14 eV lower), at a point near k = (0.37, 0.28, 0.08) (2 valleys, 0.14 eV lower) and further off at other points. Here k is in the reciprocal axes of the conventional cell. Valleys with a barrier of under 15 meV between them count as one.", "The highest power factor is sought among the dopings of 10¹⁷ to 10²¹ per cm³ that give the coefficient the carriers' own sign, and leave the Fermi level within 0.5 eV of the gap. At 600 and 900 K it is still rising at one of those limits."]}, "run_times": {"this_property": ["r²SCAN single point, 2 runs (32 atoms): 7 s (36 k-points) and 15 s (150 k-points) on 16 vCPUs (AMD EPYC).", "r²SCAN single point with band energies, 3 runs (32 atoms, 36 k-points): from 11 s (bands at 53 k-points) to 18 s (bands at 125 k-points) on 16 vCPUs (AMD EPYC), summing to 41 s.", "r²SCAN+SOC single point with band energies, 2 runs (32 atoms, 36 k-points): 41 s (bands at 76 k-points) and 1.8 min (bands at 213 k-points) on 16 vCPUs (AMD EPYC).", "BoltzTraP2, band interpolation and Boltzmann transport (32 atoms, 16 bands, 249 irreducible k-points): 5 s on 4 vCPUs (Intel Xeon).", "BoltzTraP2, band interpolation and search for valleys (32 atoms, 16 bands, 249 irreducible k-points): 2 s on 4 vCPUs (Intel Xeon).", "Together these used 58 vCPU-minutes."]}}